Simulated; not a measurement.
{"formula": "CrIrPt2", "space_group": "P4/mmm", "property": "relaxed structure and formation energy", "method": {"name": "r²SCAN", "program": "dft", "known_error": "On magnetic metals in our tests, it missed measured formation enthalpies by 0.08 eV per atom and volumes by 2% on average. Its competing phases and elements may have used any of our builds. Put on one zero, their energies agreed within 0.13 meV per atom in nine of ten, but about one magnetic run in fifty ended in another state."}, "notes": ["A learned potential took the relaxation's first steps, and DFT finished it. No distortion of lower symmetry was looked for, except any that an order of spins or orbitals brings, so the crystal may be unstable against one.", "The values with spin–orbit coupling rest on a further run, with no atom moved and the spins started along c. All the others leave it out.", "The hull is built from a list of measured and predicted phases of these elements, in the same method. Most of those were relaxed by a learned potential and then loosely by DFT, which in a few left the potential's cell as it was.", "In our tests the cohesive energies of 22 transition metals missed by 0.4 eV per atom on average, and a compound carries its elements' errors in proportion.", "The states at the Fermi level are averaged over about 0.1 eV.", "The formation energy is relative to antiferromagnetic bcc Cr, fcc Ir and fcc Pt.", "Our list of phases has no other structure of this formula, so none was compared.", "r²SCAN puts the magnetic metals Cr, Fe and Co too low in energy beside many of their compounds, so one that has been made can seem unstable, most of all where that element is among its competing phases. In our tests, the formation energies of CoSb, Co₂P, Zr₂Co, HfCo₂, FeGe, FeSi and Cr₃Si lay about 0.1 to 0.2 eV per atom above measured ones, but those of Pt's alloys with Cr or Fe (CrPt₃, FePt, FePt₃ and Fe₃Pt) lay about as far below.", "r²SCAN can give a metal moments that are too large, or that the real one lacks, and can choose the wrong order."], "structure": {"cell": {"a": 3.851, "c": 3.887}, "sites": [["Cr", "1a", 0, 0, 0], ["Ir", "1c", 0.5, 0.5, 0], ["Pt", "2e", 0, 0.5, 0.5]], "relaxed_in": "r²SCAN", "before_relaxation": {"source": "a calculated one from the Alexandria database", "space_group": "P4/mmm", "cell": {"a": 3.876, "c": 3.899}, "sites": [["Cr", "1a", 0, 0, 0], ["Ir", "1c", 0.5, 0.5, 0], ["Pt", "2e", 0, 0.5, 0.5]]}}, "values": {"formation_energy_eV_per_atom": -0.245, "energy_above_hull_meV_per_atom": 67, "cohesive_energy_eV_per_atom": 5.74, "band_gap_eV": 0.0, "states_at_fermi_level_per_eV_per_atom": 1.06, "unenhanced_sommerfeld_coefficient_mJ_per_K2_per_mol_of_atoms": 2.49, "density_g_per_cm3": 18.27, "volume_Å3_per_atom": 14.41, "magnetic_order": "ferromagnetic", "kind_of_order_is_decided_in_this_method": true, "net_moment_μB_per_formula_unit": 2.52, "formation_energy_with_spin_orbit_eV_per_atom": -0.241, "band_gap_with_spin_orbit_eV": 0.0, "states_at_fermi_level_with_spin_orbit_per_eV_per_atom": 1.02, "dimensions_of_bonding": 3, "is_polar": false, "nearest_neighbours_Å": {"Cr–Ir": 2.72, "Pt–Pt": 2.72}, "neighbours": {"Cr": "4 Ir at 2.72 Å and 8 Pt at 2.74 Å [cuboctahedron]", "Ir": "4 Cr at 2.72 Å and 8 Pt at 2.74 Å [cuboctahedron]", "Pt": "4 Pt at 2.72 Å, 4 Cr at 2.74 Å and 4 Ir at 2.74 Å [cuboctahedron]"}, "shortest_distances_of_other_pairs_Å": {"Cr–Cr": 3.85, "Ir–Ir": 3.85}, "lowest_mixture_of_other_formulas": [{"formula": "CrPt2", "space_group": "I4/mmm", "share_of_atoms": 0.429, "formation_energy_eV_per_atom": -0.413, "structure_is_from": "our own calculations"}, {"formula": "CrIr7", "space_group": "Fm-3m", "share_of_atoms": 0.286, "formation_energy_eV_per_atom": -0.14, "structure_is_from": "Alexandria"}, {"formula": "CrPt3", "space_group": "Pm-3m", "share_of_atoms": 0.286, "formation_energy_eV_per_atom": -0.334, "structure_is_from": "the Materials Project"}], "energy_above_that_mixture_meV_per_atom": 67}, "run_times": {"relaxation_and_ground_state": ["The learned potential PET-OMat, first guess at the structure, which DFT may not use (4 atoms): 7 s on 4 vCPUs (AMD EPYC).", "r²SCAN single point, 14 runs: from 7 s (4 atoms, 150 k-points, spin-polarised) to 36 s (16 atoms, 196 k-points, spin-polarised, light settings) on 4 vCPUs (AMD EPYC), summing to 3.2 min.", "r²SCAN single point (16 atoms, 864 k-points, spin-polarised): 36 s on 16 vCPUs (AMD EPYC).", "r²SCAN relaxation (4 atoms, 640 k-points, spin-polarised, 5 steps): 12 s on 4 vCPUs (AMD EPYC).", "r²SCAN relaxation, 5 runs (spin-polarised): from 10 s (8 atoms, 7×7×7 k-mesh, 5 steps) to 67 s (16 atoms, 864 k-points, 5 steps) on 16 vCPUs (AMD EPYC), summing to 2.1 min.", "r²SCAN single point with band energies (4 atoms, 3,456 k-points, bands at 333 k-points, spin-polarised): 16 s on 16 vCPUs (AMD EPYC).", "r²SCAN single point with density of states (4 atoms, 2,662 k-points, spin-polarised): 18 s on 4 vCPUs (AMD EPYC).", "r²SCAN+SOC single point with density of states (4 atoms, 2,662 k-points): 23 s on 16 vCPUs (AMD EPYC).", "Together these used 69 vCPU-minutes."]}}